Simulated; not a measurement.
{"series": "The electrons' wind on atoms that jump 2.86 Å into a vacancy of Ta", "what_changes": "the jumping element", "about": "These values are gathered from the members' own records, and the series may have further members that aren't given here. A pair of members is compared in the methods that have both. The methods disagree on it if two put it in opposite orders, each by more than any stated margin, and it's otherwise too close to tell if one is within that margin. Signs are counted likewise. A percentage is null where the mean size is within the margin. Agreement between methods doesn't show that they're right.", "quantities": [{"quantity": "the wind's coefficient K, in µΩ·cm, for a current along the jump", "methods_and_checks": ["By our own script, with one relaxation time, on Hamiltonians from plane-wave PAW DFT, for a named jump into a vacancy in the bulk. K is the current's work over the whole jump, divided by the jump's length, the charge e and the current density. It's negative where the atom is pushed along the electrons' flow, towards the anode, and K over the metal's resistivity is the wind's part of this jump's effective charge Z*. The field's direct force isn't in it. An element's measured Z* combines all the jumps that carry it through the crystal, and a solute's also has the flow of vacancies around it. This method missed its lab check. Against 14 firmly measured effective charges times resistivities, nearly all in noble or simple metals, the main method had the wrong sign in 1 (sodium, whose cold cell distorted), and erred by a factor of 1.7 on average, with a wrong sign counted as tenfold. Against 14 less certain ones it had the wrong sign in 4, and the factor was 3.3. In transition metals its sign was wrong in 3 of 4. Most measurements include the direct force, and laboratories differ severalfold. We found none for Ru, Mo, Rh, Ir, W or a compound."], "members": [{"member": "Mg", "note": "K's real sign may be the opposite, since this method often had the wrong sign against the few, uncertain measurements in transition metals.", "r²SCAN": 50.0, "PBEsol": 57.0, "RPBE": 52.0, "LAK": 25.0}, {"member": "Al", "note": "K's real sign may be the opposite, since this method often had the wrong sign against the few, uncertain measurements in transition metals.", "r²SCAN": 71.0, "PBEsol": 76.0, "RPBE": 74.0, "LAK": 51.0}, {"member": "Si", "note": "K's real sign may be the opposite, since this method often had the wrong sign against the few, uncertain measurements in transition metals.", "r²SCAN": 103.0, "PBEsol": 103.0, "RPBE": 106.0, "LAK": 94.0}, {"member": "Ti", "note": "K's real sign may be the opposite, since this method often had the wrong sign against the few, uncertain measurements in transition metals.", "r²SCAN": 55.0, "PBEsol": 60.0, "RPBE": 56.0, "LAK": 32.0}, {"member": "V", "note": "K's real sign may be the opposite, since this method often had the wrong sign against the few, uncertain measurements in transition metals. The search found moments, which the wind's runs have, but the path was relaxed without them.", "r²SCAN": 105.0, "PBEsol": 111.0, "RPBE": 115.0}, {"member": "Cr", "note": "K's real sign may be the opposite, since this method often had the wrong sign against the few, uncertain measurements in transition metals. The functionals differ widely here. A magnetic defect's scattering depends on how near each puts its spin-split levels to the Fermi level, so the first one's value is no surer than the others'.", "r²SCAN": 66.0, "PBEsol": 92.0, "RPBE": 78.0}, {"member": "Mn", "note": "K's real sign may be the opposite, since this method often had the wrong sign against the few, uncertain measurements in transition metals.", "r²SCAN": 58.0, "PBEsol": 59.0, "RPBE": 58.0}, {"member": "Fe", "note": "K's real sign may be the opposite, since this method often had the wrong sign against the few, uncertain measurements in transition metals.", "r²SCAN": 88.0, "PBEsol": 92.0, "RPBE": 92.0}, {"member": "Co", "note": "K's real sign may be the opposite, since this method often had the wrong sign against the few, uncertain measurements in transition metals. In r²SCAN the atom's d shell abruptly changes its filling, so K is rough. The straight line between two Hamiltonians is an assumption, and these runs can't say whether a real atom has such states. ", "r²SCAN": 72.0, "PBEsol": 72.0, "RPBE": 80.0}, {"member": "Ni", "note": "K's real sign may be the opposite, since this method often had the wrong sign against the few, uncertain measurements in transition metals.", "r²SCAN": 71.0, "PBEsol": 67.0, "RPBE": 68.0, "LAK": 48.0}, {"member": "Cu", "note": "K's real sign may be the opposite, since this method often had the wrong sign against the few, uncertain measurements in transition metals.", "r²SCAN": 57.0, "PBEsol": 55.0, "RPBE": 55.0, "LAK": 41.0}, {"member": "Zn", "note": "K's real sign may be the opposite, since this method often had the wrong sign against the few, uncertain measurements in transition metals.", "r²SCAN": 64.0, "PBEsol": 66.0, "RPBE": 65.0, "LAK": 47.0}, {"member": "Ga", "note": "K's real sign may be the opposite, since this method often had the wrong sign against the few, uncertain measurements in transition metals.", "r²SCAN": 82.0, "PBEsol": 84.0, "RPBE": 85.0, "LAK": 67.0}, {"member": "Ge", "note": "K's real sign may be the opposite, since this method often had the wrong sign against the few, uncertain measurements in transition metals.", "r²SCAN": 100.0, "PBEsol": 100.0, "RPBE": 104.0, "LAK": 91.0}, {"member": "Zr", "note": "K's real sign may be the opposite, since this method often had the wrong sign against the few, uncertain measurements in transition metals.", "r²SCAN": 88.0, "PBEsol": 94.0, "RPBE": 88.0, "LAK": 60.0}, {"member": "Nb", "note": "K's real sign may be the opposite, since this method often had the wrong sign against the few, uncertain measurements in transition metals.", "r²SCAN": 124.0, "PBEsol": 126.0, "RPBE": 124.0, "LAK": 96.0}, {"member": "Mo", "note": "K's real sign may be the opposite, since this method often had the wrong sign against the few, uncertain measurements in transition metals.", "r²SCAN": 128.0, "PBEsol": 127.0, "RPBE": 128.0, "LAK": 96.0}, {"member": "Ru", "note": "K's real sign may be the opposite, since this method often had the wrong sign against the few, uncertain measurements in transition metals.", "r²SCAN": 91.0, "PBEsol": 90.0, "RPBE": 90.0, "LAK": 65.0}, {"member": "Rh", "note": "K's real sign may be the opposite, since this method often had the wrong sign against the few, uncertain measurements in transition metals.", "r²SCAN": 67.0, "PBEsol": 67.0, "RPBE": 66.0, "LAK": 45.0}, {"member": "Pd", "note": "K's real sign may be the opposite, since this method often had the wrong sign against the few, uncertain measurements in transition metals.", "r²SCAN": 41.0, "PBEsol": 42.0, "RPBE": 40.0, "LAK": 21.0}, {"member": "Ag", "note": "K's real sign may be the opposite, since this method often had the wrong sign against the few, uncertain measurements in transition metals.", "r²SCAN": 36.0, "PBEsol": 40.0, "RPBE": 37.0, "LAK": 15.0}, {"member": "In", "note": "K's real sign may be the opposite, since this method often had the wrong sign against the few, uncertain measurements in transition metals.", "r²SCAN": 82.0, "PBEsol": 87.0, "RPBE": 85.0, "LAK": 62.0}, {"member": "Sn", "note": "K's real sign may be the opposite, since this method often had the wrong sign against the few, uncertain measurements in transition metals.", "r²SCAN": 98.0, "PBEsol": 103.0, "RPBE": 103.0, "LAK": 82.0}, {"member": "Sb", "note": "K's real sign may be the opposite, since this method often had the wrong sign against the few, uncertain measurements in transition metals.", "r²SCAN": 109.0, "PBEsol": 113.0, "RPBE": 114.0, "LAK": 98.0}, {"member": "Hf", "note": "K's real sign may be the opposite, since this method often had the wrong sign against the few, uncertain measurements in transition metals.", "r²SCAN": 66.0, "PBEsol": 74.0, "RPBE": 66.0, "LAK": 35.0}, {"member": "Ta", "note": "K's real sign may be the opposite, since this method often had the wrong sign against the few, uncertain measurements in transition metals.", "r²SCAN": 100.0, "PBEsol": 105.0, "RPBE": 100.0, "LAK": 67.0}, {"member": "W", "note": "K's real sign may be the opposite, since this method often had the wrong sign against the few, uncertain measurements in transition metals.", "r²SCAN": 114.0, "PBEsol": 116.0, "RPBE": 115.0, "LAK": 78.0}, {"member": "Re", "note": "K's real sign may be the opposite, since this method often had the wrong sign against the few, uncertain measurements in transition metals.", "r²SCAN": 104.0, "PBEsol": 104.0, "RPBE": 104.0, "LAK": 71.0}, {"member": "Ir", "note": "K's real sign may be the opposite, since this method often had the wrong sign against the few, uncertain measurements in transition metals.", "r²SCAN": 67.0, "PBEsol": 69.0, "RPBE": 68.0, "LAK": 39.0}], "agreement": {"margin": 20.0, "all methods": {"on_each_member's_sign": {"agree": 28, "disagree": 0, "too_close_to_tell": 1}, "on_each_pair's_order": {"agree": 194, "disagree": 0, "too_close_to_tell": 212}}, "PBEsol against r²SCAN": {"on_each_member's_sign": {"agree": 29, "disagree": 0}, "on_each_pair's_order": {"agree": 218, "disagree": 0, "too_close_to_tell": 188}, "mean_difference": 3.24, "mean_absolute_difference_as_percent_of_the_mean_size": 4.7, "mean_absolute_difference_in_changes_between_members_as_percent_of_their_mean_size": 17.0}, "RPBE against r²SCAN": {"on_each_member's_sign": {"agree": 29, "disagree": 0}, "on_each_pair's_order": {"agree": 229, "disagree": 0, "too_close_to_tell": 177}, "mean_difference": 2.03, "mean_absolute_difference_as_percent_of_the_mean_size": 3.2, "mean_absolute_difference_in_changes_between_members_as_percent_of_their_mean_size": 12.9}, "LAK against r²SCAN": {"on_each_member's_sign": {"agree": 23, "disagree": 0, "too_close_to_tell": 1}, "on_each_pair's_order": {"agree": 146, "disagree": 0, "too_close_to_tell": 130}, "mean_difference": -22.6, "mean_absolute_difference_as_percent_of_the_mean_size": 27.5, "mean_absolute_difference_in_changes_between_members_as_percent_of_their_mean_size": 30.1}}}]}